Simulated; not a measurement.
{"series": "Single impacts of Ar at 50 eV on Si(100)-(2×1), with one F on each dimer atom, at 55° from the normal", "what_changes": "the aim, and with it the azimuth", "about": "These values are gathered from the members' own records, and the series may have further members that aren't given here. A pair of members is compared in the methods that have both. The methods disagree on it if two put it in opposite orders, each by more than any stated margin, and it's otherwise too close to tell if one is within that margin. Signs are counted likewise. A percentage is null where the mean size is within the margin. Agreement between methods doesn't show that they're right.", "quantities": [{"quantity": "the share of its energy that the projectile takes away, in %", "methods_and_checks": ["Each value is from one trajectory of a neutral atom into a slab at rest, by Born–Oppenheimer dynamics in VASP in the functional that is named. It hasn't been checked against measurements. The periodic cells are small, which can change what leaves and the damage. Such cells were tested against much larger ones with Ar, on a learned potential. Where either cell lost an atom off its top, both lost as many in about 70%. The counts of broken bonds differed by 28% of their mean. Bonds are judged by distance."], "members": [{"member": "point 1 of an evenly scattered sequence", "note": "In r²SCAN: The Ar is reflected, and keeps 0.74 eV (1.5% of its energy). Knocked off the top: F. Once relaxed, atoms of the slab that have moved by over 1 Å: 4 Si and 1 F (the deepest began 2.7 Å beneath the host's top), of which 1 took a like atom's place. The furthest move is 2.44 Å. Bonds between its remaining atoms that are broken: 5 Si–Si. New ones: 5 Si–Si (2.31 to 2.47 Å).", "r²SCAN": 1.5}, {"member": "point 2 of an evenly scattered sequence", "note": "In r²SCAN: The Ar is reflected, and keeps 2.04 eV (4.1% of its energy). Knocked off the top: F and F. Once relaxed, the slab's remaining atoms are within 0.2 Å of their places, and no bond between them is broken or new.", "r²SCAN": 4.1}]}, {"quantity": "the projectile's greatest depth beneath the host's highest atom, in Å", "methods_and_checks": ["Each value is from one trajectory of a neutral atom into a slab at rest, by Born–Oppenheimer dynamics in VASP in the functional that is named. It hasn't been checked against measurements."], "members": [{"member": "point 1 of an evenly scattered sequence", "r²SCAN": 0.97}, {"member": "point 2 of an evenly scattered sequence", "r²SCAN": -1.81}]}, {"quantity": "the greatest kinetic energy of any of the slab's atoms, in eV", "methods_and_checks": ["Each value is from one trajectory of a neutral atom into a slab at rest, by Born–Oppenheimer dynamics in VASP in the functional that is named. It hasn't been checked against measurements."], "members": [{"member": "point 1 of an evenly scattered sequence", "r²SCAN": 11.97}, {"member": "point 2 of an evenly scattered sequence", "r²SCAN": 37.92}]}, {"quantity": "the potential energy at the step with the greatest force on the projectile, in eV", "methods_and_checks": ["Single points in VASP on structures from one r²SCAN trajectory for each member, counted from the slab at rest and the projectile far away. All the methods share those structures, and what an impact leaves is partly chance, so their agreement doesn't make a jump between members a trend. No such energy has been checked against a measurement."], "members": [{"member": "point 1 of an evenly scattered sequence", "r²SCAN": 12.17, "r²SCAN+rVV10": 12.01, "PBEsol": 11.42, "RPBE": 12.53, "HSE06": 12.27}, {"member": "point 2 of an evenly scattered sequence", "r²SCAN": 17.94, "r²SCAN+rVV10": 17.8, "PBEsol": 17.03, "RPBE": 18.15}], "agreement": {"margin": 0.2, "all methods": {"on_each_member's_sign": {"agree": 2, "disagree": 0}, "on_each_pair's_order": {"agree": 1, "disagree": 0}}, "r²SCAN+rVV10 against r²SCAN": {"on_each_member's_sign": {"agree": 2, "disagree": 0}, "on_each_pair's_order": {"agree": 1, "disagree": 0}, "mean_difference": -0.15, "mean_absolute_difference_as_percent_of_the_mean_size": 1.0, "mean_absolute_difference_in_changes_between_members_as_percent_of_their_mean_size": 0.3}, "PBEsol against r²SCAN": {"on_each_member's_sign": {"agree": 2, "disagree": 0}, "on_each_pair's_order": {"agree": 1, "disagree": 0}, "mean_difference": -0.83, "mean_absolute_difference_as_percent_of_the_mean_size": 5.5, "mean_absolute_difference_in_changes_between_members_as_percent_of_their_mean_size": 2.8}, "RPBE against r²SCAN": {"on_each_member's_sign": {"agree": 2, "disagree": 0}, "on_each_pair's_order": {"agree": 1, "disagree": 0}, "mean_difference": 0.285, "mean_absolute_difference_as_percent_of_the_mean_size": 1.9, "mean_absolute_difference_in_changes_between_members_as_percent_of_their_mean_size": 2.6}}}, {"quantity": "the lasting energy of the relaxed slab and of all that left it, in eV", "methods_and_checks": ["Single points in VASP on structures from one r²SCAN trajectory for each member, counted from the slab at rest and the projectile far away. All the methods share those structures, and what an impact leaves is partly chance, so their agreement doesn't make a jump between members a trend. No such energy has been checked against a measurement. The periodic cells are small, which can change what leaves and the damage. Such cells were tested against much larger ones with Ar, on a learned potential. Where either cell lost an atom off its top, both lost as many in about 70%. The counts of broken bonds differed by 28% of their mean. Bonds are judged by distance."], "members": [{"member": "point 1 of an evenly scattered sequence", "note": "One k-point couples the damage to its periodic images, so each method's value includes +0.45 eV, by which a shifted 2×2 mesh changes r²SCAN's on the same structures.", "r²SCAN": 9.38, "r²SCAN+rVV10": 9.41, "PBEsol": 9.24, "RPBE": 8.87}, {"member": "point 2 of an evenly scattered sequence", "note": "One k-point couples the damage to its periodic images, so each method's value includes +0.04 eV, by which a shifted 2×2 mesh changes r²SCAN's on the same structures.", "r²SCAN": 11.4, "r²SCAN+rVV10": 11.48, "PBEsol": 12.11, "RPBE": 10.99}], "agreement": {"margin": 0.3, "all methods": {"on_each_member's_sign": {"agree": 2, "disagree": 0}, "on_each_pair's_order": {"agree": 1, "disagree": 0}}, "r²SCAN+rVV10 against r²SCAN": {"on_each_member's_sign": {"agree": 2, "disagree": 0}, "on_each_pair's_order": {"agree": 1, "disagree": 0}, "mean_difference": 0.055, "mean_absolute_difference_as_percent_of_the_mean_size": 0.5, "mean_absolute_difference_in_changes_between_members_as_percent_of_their_mean_size": 2.5}, "PBEsol against r²SCAN": {"on_each_member's_sign": {"agree": 2, "disagree": 0}, "on_each_pair's_order": {"agree": 1, "disagree": 0}, "mean_difference": 0.285, "mean_absolute_difference_as_percent_of_the_mean_size": 4.1, "mean_absolute_difference_in_changes_between_members_as_percent_of_their_mean_size": 42.1}, "RPBE against r²SCAN": {"on_each_member's_sign": {"agree": 2, "disagree": 0}, "on_each_pair's_order": {"agree": 1, "disagree": 0}, "mean_difference": -0.46, "mean_absolute_difference_as_percent_of_the_mean_size": 4.4, "mean_absolute_difference_in_changes_between_members_as_percent_of_their_mean_size": 5.0}}}]}